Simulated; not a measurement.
{"formula": "Ca5PuTe6", "space_group": "C2/m", "property": "electric field gradients and quadrupole couplings", "method": {"name": "r²SCAN+rVV10", "program": "dft", "known_error": "In our tests on 74 crystals, none a known magnet or with a U, 83 quadrupole couplings lay typically 10% from the measured ones, but small ones can be far off, and in four salts with nearly degenerate d orbitals Fe's Mössbauer splittings were mostly 1.6 to 3 times too large."}, "notes": ["The gradients are for atoms at rest. Vzz is the tensor's principal value of largest size. A coupling is the size of eQVzz/h, for the isotope's tabulated quadrupole moment Q (Stone, IAEA, INDC(NDS)-0833, 2021). A site's number counts its element's sites in the structure's order.", "Spin–orbit coupling is left out, which can move the gradients at and beside Pu and Te. In our tests it moved some heavy elements' by next to nothing, and Bi's in Bi₂Se₃ by over half.", "The gradients are those of the magnetic state, whose order, uneven filling of the orbitals or slight distortion can give a site a gradient or an asymmetry that the structure's symmetry forbids. Where it makes a site's atoms differ, the largest is given. An NQR line leaves out the hyperfine field of that order, which would split it.", "The remaining notes are on the crystal's structure and ground state.", "A partly filled 5f shell has several states in r²SCAN, and a calculation can end in one that is up to 0.1 eV per atom above the lowest, with another gap and another ranking of the magnetic orders. In our tests, r²SCAN's volumes for metals with moments on plutonium ran from 6% too small to 10% too large.", "The ground state's moments on plutonium are the spins alone, without the orbital moments that spin–orbit coupling brings. The real moments on plutonium, and their order, may be quite different, and in many such metals they vanish.", "DFT can miss strong correlation in the 5f bands of plutonium, so the real states at the Fermi level may be quite different.", "r²SCAN+rVV10 can give a metal moments that are too large, or that the real one lacks, and can choose the wrong order."], "caution": "Some of these results are doubtful; see the notes after them.", "values": {"sites": {"Ca1": {"Vzz_1e21_V_per_m2": -0.08, "asymmetry": 0.8, "Vzz_axis": "towards a neighbouring Te", "isotope": "43Ca", "quadrupole_coupling_size_MHz": 0.082, "highest_NQR_line_MHz": 0.016}, "Ca2": {"Vzz_1e21_V_per_m2": 0.09, "asymmetry": 0.07, "Vzz_axis": "towards a neighbouring Te", "isotope": "43Ca", "quadrupole_coupling_size_MHz": 0.091, "highest_NQR_line_MHz": 0.019}, "Ca3": {"Vzz_1e21_V_per_m2": 0.04}, "Pu": {"Vzz_1e21_V_per_m2": null}, "Te1": {"Vzz_1e21_V_per_m2": -1.12, "asymmetry": 0.05}, "Te2": {"Vzz_1e21_V_per_m2": -1.63, "asymmetry": 0.24}}}, "structure": {"cell": {"a": 7.79, "b": 13.488, "c": 7.775, "beta": 109.55}, "sites": [["Ca", "2a", 0, 0, 0], ["Ca", "4g", 0, 0.334, 0], ["Ca", "4h", 0, 0.1668, 0.5], ["Pu", "2d", 0, 0.5, 0.5], ["Te", "4i", 0.2478, 0, 0.7513], ["Te", "8j", 0.2484, 0.1678, 0.2483]], "relaxed_in": "r²SCAN+rVV10", "starting_structure": "a calculated one from the Alexandria database"}, "ground_state": {"method": "r²SCAN+rVV10", "program": "dft", "energy_above_hull_meV_per_atom": 24, "magnetic_order": "ferromagnetic"}, "notes_on_the_results": {"notes": ["In 10²¹ V/m², Vzz comes out as +4.95 (asymmetry 0.60) at Pu. That isn't given as a value, since the f shell may be partly filled, and this calculation can't be relied on for which of its orbitals are filled.", "At Te1 and Te2, a coarser mesh of k-points may change the gradient by up to a quarter, or by 0.04 × 10²¹ V/m² where it is small.", "At Ca3 the asymmetry comes out as 0.49, with Vzz at 18° to its shortest bond (to Te), and 43Ca's coupling and highest NQR line as 0.038 and 0.008 MHz. Only Vzz is given as a value, and it shows only that the gradient is near zero, since in a metal so small a one may be mostly the k-mesh's noise.", "Where the asymmetry is near 1, Vzz's sign and axis say little."]}, "run_times": {"this_property": ["r²SCAN+rVV10 single point with electric field gradients (12 atoms, 8×8×8 k-mesh, spin-polarised): 11 min on 32 vCPUs (Intel Xeon).", "r²SCAN+rVV10 single point with electric field gradients (12 atoms, 294 k-points, spin-polarised): 14 min on 16 vCPUs (Intel Xeon).", "Together these used 9.6 vCPU-hours."]}}